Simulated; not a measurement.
{"formula": "LaAg", "space_group": "Pm-3m", "property": "the elastic constants, and the bulk, shear and Young's moduli", "method": {"name": "small strains, starting from the crystal as relaxed in LAK", "program": "VASP 6.6.1", "run_in": "LAK", "as_run": ["VASP strained the relaxed crystal, in LAK."], "in_general": "The cell is strained slightly along each independent direction, its atoms are relaxed, and the elastic constants are read from the stresses, in the ground state's own method and magnetic order. The moduli are Hill's means for a dense polycrystal at 0 K. They say how a perfect crystal gives at first, and nothing of when it yields or breaks. Our DFT code, VASP or ABINIT gives the forces and stresses, and our own scripts fit the constants to them. Outside our DFT code they also relax the atoms, and they correct VASP's stress for its cutoff."}, "notes": ["VASP strained the relaxed crystal, in LAK."], "structure": {"cell": {"a": 3.927}, "sites": [["La", "1a", 0, 0, 0], ["Ag", "1b", 0.5, 0.5, 0.5]], "relaxed_in": "LAK", "starting_structure": "a calculated one from the Materials Project"}, "values": {"bulk_modulus_in_GPa": 47, "shear_modulus_in_GPa": 17, "Young's_modulus_in_GPa": 46}, "notes_on_the_results": {"notes": ["Elastic constants in GPa (atoms relaxed under strains of about 2%): C₁₁ = 66.0, C₁₂ = 37.0, C₄₄ = 18.9.", "A polycrystal, by Hill's mean: bulk modulus 46.7 GPa, shear modulus 17.0 GPa, Young's modulus 45.5 GPa, Poisson's ratio 0.34."]}, "run_times": {"this_calculation": ["The learned potential PET-OMat, finite-difference Hessian to precondition DFT's relaxation, 2 runs (2 atoms): 1 s each on 4 vCPUs (Intel Xeon).", "VASP, LAK relaxation in a fixed cell for the elastic constants, 2 runs (2 atoms, 21×21×21 k-mesh, 1 step): 4.0 to 4.5 min each on 32 vCPUs (AMD EPYC).", "Together these used 4.5 vCPU-hours."]}}